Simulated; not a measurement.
{"formula": "Ti4Ta2C5", "space_group": "C2/m", "property": "optical response and colour of a metal", "method": {"name": "r²SCAN", "program": "dft", "known_error": "In our tests on 21 metals, its reflectance near 633 nm missed the measured one by 4 percentage points in the median, but by 19 to 28 in copper, TiN and AuAl₂, and in an earlier test by 38 in VN."}, "notes": ["The spectrum is that of independent particles, without local fields or spin–orbit coupling. The free electrons' damping isn't calculated, but taken as 0.1 eV. The transitions between bands are smeared by 0.1 eV, and their lifetimes, which would smooth peaks and dips, are left out.", "A reflectance is a flat surface's at normal incidence, and the colour is that of its mirror reflection in daylight. They and ε are means over polarisations. The film is free-standing and has that mean ε, and the sunlight is AM1.5G. The sphere is far smaller than the wavelength, and a value for a range is a mean over photon energy.", "The lowest plasmon is taken as the first energy at which ε₁ rises through zero with an ε₂ under 2, or under 5 if that zero is sharp. The strongest peak of energy loss can lie far higher. Over 8 eV ε₁ often grazes zero, so the plasmon can be many eV wide, and another zero could have counted. Its energy hasn't been tested against measurement."], "structure": {"cell": {"a": 5.374, "b": 9.313, "c": 5.345, "beta": 109.67}, "sites": [["Ti", "8j", 0.239, 0.1778, 0.247], ["Ta", "4i", 0.236, 0, 0.7651], ["C", "2a", 0, 0, 0], ["C", "4g", 0, 0.3323, 0], ["C", "4h", 0, 0.1684, 0.5]], "relaxed_in": "r²SCAN", "starting_structure": "a calculated one, made by putting other elements into a structure from the Materials Project or the Crystallography Open Database and relaxing it with the learned potential PET-OMat"}, "values": {"unscreened_plasma_energy_of_free_electrons_eV": 3.65, "least_unscreened_plasma_energy_over_polarisations_eV": 3.24, "polarisation_of_plasmon_and_onset": "in the direction in which the crystal conducts best", "lowest_plasmon_eV": 22.44, "interband_onset_eV": null, "reflectance_percent": {"450 nm": 44, "550 nm": 48, "633 nm": 50, "650 nm": 50}, "permittivity_at_633_nm": {"ε1": 3.3, "ε2": 19}, "interband_ε2": {"0.5 eV": 45, "0.75 eV": 32, "1 eV": 22, "1.25 eV": 22, "1.5 eV": 23, "2 eV": 19, "3 eV": 13, "5 eV": 10}, "colour_CIELAB": {"L*": 75, "a*": 1, "b*": 5, "C*": 5}, "sunlight_absorbed_by_an_opaque_piece_percent": 48, "daylight_through_a_10_nm_film_percent": 27, "width_of_hyperbolic_range_eV": 0.0, "absorption_of_a_small_sphere_in_water_um2_per_um3": {"400 to 700 nm": 14, "700 to 1350 nm": 5.7}, "mean_interband_ε2_from_800_to_2500_nm": 27}, "ground_state": {"method": "r²SCAN", "program": "dft", "energy_above_hull_meV_per_atom": 0, "magnetic_order": "none"}, "notes_on_the_results": {"notes": ["The free electrons' plasma energy is 3.65 eV (4.3 at 53° from a, 3.4 along b and 3.2 at 33° from c). The plasmon is given for light polarised in the direction in which the crystal conducts best. That polarisation's ε₁ first rises through zero at 1.20 eV, but with an ε₂ of 20 that is too damped to count as a plasmon. The lowest zero that is sharp, or has little loss, is the plasmon at 22.44 eV.", "For light polarised in the direction in which the crystal conducts best, the ε₂ of the transitions between bands is already over 1 at 0.3 eV, the lowest energy that is looked at, so no onset is given. A clear window, in which it stays under 1 just above the plasmon, is looked for only where the plasmon lies under 5 eV.", "At 633 nm, depending on the polarisation, the reflectance runs from 47 to 54%, a contrast of 8 points by the unrounded values.", "The absorption of a small sphere of it in water has no strong, clear peak between 0.5 and 5 eV, but rises to 43 μm² per μm³ by 5 eV. The sphere's plasmon needs ε₁ near −3.5 and a small ε₂.", "From 5.65 eV to 6.38 eV, ε₁ is negative for one polarisation and positive for another, and that is the widest of several such stretches. But to count as hyperbolic it has to be larger in size than ε₂ in both, and no such range is 0.05 eV wide. Within that stretch it comes nearest at 5.84 eV, where ε is −0.82 + 9.5i at 33° from a and 1.4 + 10i at 53° from c."]}, "run_times": {"this_property": ["r²SCAN single point with independent-particle optics (11 atoms, 8×8×8 k-mesh, 72 empty bands): 8.1 min on 16 vCPUs (AMD EPYC)."]}}